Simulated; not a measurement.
{"material": "amorphous Ge₂₈Sb₁₆Te₅₆", "family": "selector and phase-change alloys", "design": {"base": "Te", "second": "Ge", "second_percent": 28, "third": "Sb", "third_percent": 16, "fourth": null, "fourth_percent": 0}, "nominal_atomic_percent": {"Ge": 28.0, "Sb": 16.0, "Te": 56.0}, "method": "One cell of this glass, which learned potentials quenched from the melt and DFT then relaxed. One cell's values scatter about the glass's. The melts were cooled under a load, which was chosen to bring six trial glasses near their measured densities. So fast a quench leaves more disorder than a real glass has, and the composition may really crystallise or unmix. VASP then calculated the cells in r²SCAN+rVV10 at one k-point, without spin. A cell counts as relaxed if no force is over 0.15 eV/Å. A learned potential proposes how the ions follow a strain or a field, and directions in which it slides are pinned. That can leave one cell's modulus a fifth too high. The moduli are Voigt's averages, an upper bound. Neighbours are counted within 0.4 Å of the sum of their covalent radii but not across four-membered rings, and their means are over the atoms. The mean bond length averages each kind of bond's median. The formation energy is from the elements' crystals and molecules, whose runs had their own cutoff and k-meshes, with no correction. The electrons' responses are plain r²SCAN's. The spectrum is of independent electrons on a finer mesh, with the empty bands raised by HSE06's shift. Tauc's line is fitted where α is 100,000 to 400,000 per cm. The index is at 1550 nm, from that spectrum alone. The index leaves out the defects' absorption, below the Tauc gap or under 0.25 eV in r²SCAN. A nearly gapless cell's index can be a fifth from the others'.", "check_against_measurements": {"summary": "Against measurements on chalcogenide films and glasses, this method's mean error, and its root-mean-square error in a change, were: density 3% low and 4% (32 cases, and 1 with no value); Young's modulus 14% low and 20% (32 cases); index 7% high and 11% (18 cases); dielectric constant κ 4% high and 24% (8 cases, and 2 with no value); Tauc gap 22% low and 29% (27 cases). Over amorphous materials of all sorts, they were 1% high and 2% for 50 bond lengths, and 1% high and 13% for 53 coordination numbers. Between like materials the Tauc gap did no better than predicting no change. There were too few cases to judge dielectric constant κ. No formation energy or thermal conductivity was compared.", "properties": {"density": {"bar": "met", "least_change_taken_as_resolved": "10%"}, "Young's modulus": {"bar": "missed, with an error in a change of 20%, against a bar of 13% and 44% for predicting no change", "least_change_taken_as_resolved": "22%"}, "refractive index": {"bar": "missed, with an error in a change of 11%, against a bar of 3.5% and 22% for predicting no change", "least_change_taken_as_resolved": "13%"}, "mean bond length": {"bar": "missed, with an error in a change of 2.7% among films, against a bar of 2% and 22% for predicting no change", "least_change_taken_as_resolved": "4%"}, "mean coordination number": {"bar": "missed, with an error in a change of 13% (15% among films), against a bar of 10% and 69% for predicting no change", "least_change_taken_as_resolved": "17%"}}, "failed": {"Tauc gap, between like materials": "an error in a change of 29%, against a bar of 9% and 24% for predicting no change"}}, "atoms_in_the_cell": {"Ge": 28, "Sb": 16, "Te": 56}, "density_g_per_cm3": 5.677, "youngs_modulus_gpa": 26.11, "mean_coordination": 2.88, "mean_bond_length_angstrom": 2.795, "formation_energy_ev_per_atom": 0.043, "bulk_modulus_gpa": 21.28, "shear_modulus_gpa": 10.077, "failures": [], "structure_from_the_learned_potential": {"cubic_cell_side_angstrom": 14.689, "positions_angstrom": {"Ge": [[11.105, 9.62, 10.315], [8.538, 11.923, 10.074], [8.206, 7.399, 4.511], [0.433, 4.975, 13.908], [5.746, 0.757, 3.963], [13.679, 3.35, 1.323], [0.805, 1.382, 4.029], [5.308, 4.779, 8.711], [11.122, 0.048, 14.251], [12.612, 3.829, 12.808], [12.846, 1.245, 10.141], [3.733, 11.775, 4.143], [12.173, 7.854, 6.0], [11.877, 12.34, 13.749], [13.251, 4.563, 3.5], [4.582, 10.665, 0.23], [4.532, 10.874, 7.616], [9.796, 6.309, 12.266], [2.411, 7.914, 8.472], [8.271, 6.505, 2.047], [0.034, 6.533, 3.173], [4.61, 1.026, 8.535], [6.395, 2.748, 11.45], [2.686, 4.135, 10.958], [6.559, 12.047, 6.569], [5.669, 6.695, 7.029], [4.873, 14.161, 14.688], [10.336, 11.726, 6.763]], "Sb": [[11.851, 1.414, 4.476], [0.254, 10.293, 13.409], [12.177, 5.418, 8.784], [8.445, 2.647, 13.264], [0.803, 14.085, 5.824], [0.719, 11.898, 8.346], [8.274, 12.083, 0.617], [7.092, 8.944, 13.131], [8.027, 3.577, 5.901], [10.25, 1.058, 9.366], [9.549, 0.607, 2.789], [3.817, 10.592, 11.351], [11.615, 9.409, 2.245], [5.637, 3.251, 2.738], [4.048, 7.582, 3.523], [2.197, 2.017, 12.584]], "Te": [[13.615, 0.807, 2.189], [13.186, 1.047, 12.779], [3.334, 12.786, 9.076], [2.102, 5.581, 4.574], [12.874, 7.576, 10.611], [10.252, 3.942, 11.164], [10.879, 2.682, 7.14], [0.321, 0.067, 9.274], [9.06, 14.633, 12.54], [0.77, 7.174, 0.756], [5.61, 13.221, 2.489], [12.261, 10.119, 7.797], [8.388, 6.363, 7.014], [4.207, 8.424, 13.353], [5.998, 1.928, 0.199], [11.026, 13.048, 9.12], [6.069, 8.961, 4.972], [10.103, 12.553, 2.758], [9.827, 9.461, 4.528], [4.601, 0.813, 11.606], [8.471, 3.873, 2.985], [2.987, 4.094, 14.305], [2.894, 9.874, 2.27], [14.034, 3.591, 9.907], [6.43, 11.665, 12.32], [8.23, 10.266, 7.841], [11.165, 3.457, 0.469], [2.411, 9.81, 6.407], [4.08, 0.149, 5.873], [2.489, 2.429, 2.29], [8.038, 0.461, 5.229], [2.949, 3.603, 8.371], [11.266, 6.68, 1.558], [2.356, 12.183, 13.386], [14.278, 6.582, 7.275], [7.863, 5.849, 13.919], [13.688, 11.666, 0.853], [5.395, 6.29, 1.497], [6.978, 2.677, 8.795], [10.106, 10.371, 13.953], [11.179, 5.387, 4.793], [1.279, 12.577, 3.54], [12.035, 7.093, 13.418], [5.067, 8.81, 9.234], [7.054, 9.577, 1.352], [6.898, 13.672, 8.713], [8.819, 7.834, 10.436], [2.307, 0.16, 0.65], [1.106, 9.62, 10.156], [1.308, 6.265, 11.522], [5.152, 5.095, 11.464], [12.668, 13.59, 5.46], [0.029, 3.489, 5.457], [13.896, 8.878, 4.121], [5.187, 4.308, 5.548], [13.243, 11.64, 11.581]]}}, "structure_relaxed_by_dft": {"cubic_cell_side_angstrom": 14.819, "positions_angstrom": {"Ge": [[11.033, 9.416, 10.253], [8.546, 11.823, 10.004], [8.163, 7.521, 4.431], [0.429, 4.971, 14.084], [5.851, 0.751, 4.148], [13.765, 3.549, 1.45], [1.018, 1.457, 4.106], [5.285, 4.769, 8.704], [10.97, 14.759, 14.13], [12.636, 3.68, 12.943], [12.954, 1.062, 10.156], [3.622, 11.848, 4.196], [12.948, 7.818, 6.128], [11.853, 12.392, 13.698], [13.261, 4.77, 3.689], [4.555, 11.151, 0.06], [4.585, 10.98, 7.6], [9.846, 6.285, 12.416], [2.554, 8.014, 8.566], [8.223, 6.438, 2.003], [0.065, 6.609, 3.169], [4.737, 0.984, 8.632], [6.347, 2.887, 11.575], [2.701, 4.118, 11.038], [6.556, 12.313, 6.514], [5.513, 6.558, 6.827], [4.97, 14.183, 0.131], [10.438, 11.625, 6.606]], "Sb": [[12.11, 1.63, 4.513], [0.317, 10.6, 13.678], [12.304, 5.41, 9.014], [8.433, 2.71, 13.335], [0.774, 14.257, 5.96], [0.808, 11.996, 8.393], [8.402, 12.29, 0.704], [7.086, 9.196, 13.305], [8.15, 3.548, 6.134], [10.321, 0.793, 9.291], [9.787, 0.728, 2.89], [3.829, 10.729, 11.346], [11.691, 9.413, 2.2], [5.826, 3.242, 2.809], [4.003, 7.851, 3.483], [2.228, 2.018, 12.779]], "Te": [[13.922, 0.969, 2.285], [13.157, 0.887, 12.817], [3.392, 12.922, 9.096], [2.134, 5.661, 4.499], [12.977, 7.604, 10.807], [10.398, 3.985, 11.224], [10.9, 2.848, 7.164], [0.448, 14.738, 9.661], [9.111, 0.09, 12.175], [0.689, 7.231, 0.728], [5.634, 13.33, 2.69], [12.269, 9.858, 7.692], [8.251, 6.416, 6.945], [4.168, 8.735, 13.502], [6.832, 1.375, 0.586], [11.084, 12.867, 9.159], [6.079, 9.166, 4.895], [10.211, 12.754, 2.876], [9.868, 9.553, 4.375], [4.659, 0.878, 11.923], [8.671, 4.022, 3.246], [3.055, 4.14, 14.465], [2.86, 10.108, 2.192], [14.143, 3.418, 9.826], [6.427, 11.876, 12.536], [8.268, 10.356, 7.655], [11.288, 3.359, 0.472], [2.382, 9.913, 6.498], [4.258, 14.756, 6.075], [2.662, 2.585, 2.275], [8.25, 0.47, 5.306], [2.911, 3.6, 8.424], [11.22, 6.721, 1.599], [2.317, 12.547, 13.266], [14.671, 6.564, 7.605], [7.838, 5.819, 13.997], [13.684, 12.128, 0.749], [5.357, 6.422, 1.521], [7.059, 2.705, 8.977], [10.108, 10.409, 14.241], [11.388, 5.909, 5.212], [1.193, 12.76, 3.623], [12.093, 7.112, 13.564], [5.169, 8.958, 9.276], [6.955, 9.876, 1.319], [6.91, 13.717, 8.813], [8.845, 7.771, 10.549], [2.42, 0.237, 0.656], [1.176, 9.686, 10.283], [1.284, 6.239, 11.681], [5.13, 5.24, 11.447], [12.762, 14.027, 5.798], [0.165, 3.608, 5.47], [14.203, 8.978, 4.122], [5.082, 4.07, 5.602], [13.284, 11.446, 11.712]]}}, "run_times": ["melt and quench on a learned NEP in LAMMPS, and an anneal on PET-MAD-S 1.6, 6 runs (100 atoms): 822 to 1,520 s each on 4 vCPUs (AMD EPYC, Intel Xeon).", "r²SCAN+rVV10 relaxation in VASP, 5 runs (100 atoms): 903 to 1,529 s each on 16 vCPUs (AMD EPYC, Intel Xeon).", "r²SCAN response to a field in VASP, 3 runs (100 atoms): 2,218 to 4,909 s each on 16 vCPUs (AMD EPYC, Intel Xeon).", "r²SCAN+rVV10 force constants in VASP, 3 runs (100 atoms): 561 to 752 s each on 16 vCPUs (AMD EPYC).", "r²SCAN+rVV10 elastic constants in VASP, 5 runs (100 atoms): 1,566 to 2,157 s each on 16 vCPUs (AMD EPYC, Intel Xeon).", "HSE06 levels in VASP, 3 runs (100 atoms): 180 to 255 s each on 16 vCPUs (AMD EPYC, Intel Xeon).", "r²SCAN optical spectrum in VASP, 3 runs (100 atoms): 491 to 988 s each on 16 vCPUs (AMD EPYC, Intel Xeon)."]}